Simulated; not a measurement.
{"material": "amorphous Hf₄₁Al₃₄Si₂₅ oxide", "family": "amorphous high-κ oxides", "design": {"base": "Hf", "second": "Al", "second_percent": 34, "third": "Si", "third_percent": 25, "fourth": null, "fourth_percent": 0, "nitrogen": 0}, "nominal_atomic_percent": {"Al": 12.01, "Hf": 14.49, "O": 64.66, "Si": 8.83}, "method": "One cell of this glass, which learned potentials quenched from the melt and DFT then relaxed. One cell's values scatter about the glass's. Springs kept the hot anions from pairing. So fast a quench leaves more disorder than a real glass has, and the composition may really crystallise or unmix. VASP then calculated the cells in r²SCAN+rVV10 at one k-point, without spin. A cell counts as relaxed if no force is over 0.15 eV/Å. A learned potential proposes how the ions follow a strain or a field, and directions in which it slides are pinned. That can leave one cell's modulus a fifth too high. The moduli are Voigt's averages, an upper bound. Neighbours are counted within 1.32 times the cation's usual distance to its three nearest anions, and their means are over the cations. The mean bond length averages each kind of bond's median. The formation energy is from the elements' crystals and molecules, whose runs had their own cutoff and k-meshes, with no correction. The electrons' responses are plain r²SCAN's. The spectrum is of independent electrons on a finer mesh, with the empty bands raised by HSE06's shift. Tauc's line is fitted where α is 30,000 to 200,000 per cm, and no gap is given where it ends well below the cells' lowest transitions. The index is at 633 nm, from ε∞ in a finite field, with that spectrum's dispersion.", "check_against_measurements": {"summary": "Against measurements on dense films and bulk glasses of oxides and oxynitrides, this method's mean error, and its root-mean-square error in a change, were: density 1% low and 5% (45 cases); Young's modulus 18% low and 21% (29 cases); index 1% high and 3% (34 cases); dielectric constant κ 3% low and 37% (76 cases); Tauc gap 13% low and 23% (31 cases, and 1 with no value). Over amorphous materials of all sorts, they were 1% high and 2% for 50 bond lengths, and 1% high and 13% for 53 coordination numbers. No formation energy or thermal conductivity was compared.", "properties": {"density": {"bar": "met", "least_change_taken_as_resolved": "12%"}, "Young's modulus": {"bar": "missed, with an error in a change of 21% (23% among films), against a bar of 11% and 64% for predicting no change", "least_change_taken_as_resolved": "26%"}, "refractive index": {"bar": "missed, with an error in a change of 4.1% among films, against a bar of 3.5% and 19% for predicting no change", "least_change_taken_as_resolved": "7%"}, "dielectric constant κ": {"bar": "missed, with an error in a change of 37% (45% among films), against a bar of 15% and 90% for predicting no change", "least_change_taken_as_resolved": "57%"}, "Tauc gap": {"bar": "missed, with an error in a change of 23%, against a bar of 9% and 39% for predicting no change", "least_change_taken_as_resolved": "26%"}, "mean bond length": {"bar": "missed, with an error in a change of 2.7% among films, against a bar of 2% and 22% for predicting no change", "least_change_taken_as_resolved": "4%"}, "mean coordination number": {"bar": "missed, with an error in a change of 13% (15% among films), against a bar of 10% and 69% for predicting no change", "least_change_taken_as_resolved": "17%"}}}, "atoms_in_the_cell": {"Al": 12, "Hf": 14, "O": 64, "Si": 9}, "density_g_per_cm3": 5.587, "youngs_modulus_gpa": 130.753, "mean_coordination": 5.2, "mean_bond_length_angstrom": 1.917, "formation_energy_ev_per_atom": -3.32, "static_dielectric_constant": 10.118, "refractive_index": 1.796, "tauc_gap_ev": 5.825, "bulk_modulus_gpa": 102.414, "shear_modulus_gpa": 50.789, "electronic_dielectric_constant": 3.158, "hse06_gap_between_levels_at_gamma_ev": 5.698, "failures": [], "structure_from_the_learned_potential": {"cubic_cell_side_angstrom": 10.697, "positions_angstrom": {"Al": [[9.149, 2.096, 1.727], [0.503, 10.545, 2.168], [3.389, 2.889, 4.652], [9.24, 6.23, 4.536], [4.44, 8.575, 2.023], [9.135, 3.358, 5.876], [6.439, 0.134, 1.62], [5.369, 8.111, 9.097], [8.014, 8.049, 7.504], [7.513, 0.558, 6.953], [7.31, 3.098, 0.127], [9.881, 7.452, 2.183]], "Hf": [[10.055, 7.576, 9.761], [9.804, 9.031, 5.463], [0.062, 5.439, 7.62], [8.671, 10.475, 10.169], [3.451, 0.392, 2.51], [4.726, 7.628, 6.349], [6.927, 8.009, 4.043], [1.083, 0.651, 9.948], [2.182, 8.869, 7.624], [10.675, 4.747, 1.051], [6.075, 4.892, 4.935], [5.002, 10.637, 5.374], [2.694, 6.172, 9.958], [3.523, 3.132, 10.37]], "O": [[10.336, 2.634, 4.836], [5.96, 3.651, 1.14], [8.933, 7.971, 3.554], [6.13, 7.256, 10.378], [2.142, 5.041, 8.081], [9.491, 6.982, 7.878], [0.402, 8.783, 2.404], [8.301, 7.516, 5.749], [6.159, 8.979, 5.621], [10.092, 3.6, 7.814], [3.382, 3.259, 6.328], [1.929, 4.638, 0.431], [7.765, 3.231, 9.157], [8.475, 9.731, 6.878], [8.658, 1.902, 7.003], [7.033, 0.759, 5.216], [8.656, 7.365, 0.852], [7.303, 0.525, 8.825], [1.864, 0.305, 1.046], [2.257, 10.365, 8.826], [3.225, 7.385, 0.977], [8.241, 1.93, 3.19], [7.393, 3.78, 5.711], [8.339, 8.637, 9.239], [5.18, 9.816, 9.218], [4.79, 10.145, 1.219], [0.63, 9.43, 6.593], [3.696, 1.201, 4.434], [7.522, 1.359, 0.667], [4.689, 9.61, 3.64], [10.531, 9.56, 10.085], [4.147, 4.896, 9.779], [7.278, 10.092, 3.075], [3.652, 2.484, 1.644], [3.79, 7.525, 8.502], [0.156, 7.198, 5.047], [1.205, 0.883, 3.411], [7.512, 5.863, 3.981], [9.819, 1.416, 9.365], [8.863, 3.625, 0.839], [2.039, 6.753, 3.284], [9.474, 10.61, 4.347], [5.642, 0.833, 7.189], [9.848, 0.506, 1.249], [4.485, 5.491, 6.498], [5.584, 1.373, 2.624], [3.874, 9.54, 6.601], [10.31, 5.468, 9.819], [1.815, 5.282, 5.671], [5.305, 6.837, 4.586], [7.278, 9.54, 0.639], [10.041, 5.759, 2.758], [6.123, 7.775, 2.105], [0.053, 2.903, 2.189], [0.68, 7.006, 0.923], [4.952, 1.81, 9.659], [4.873, 3.671, 3.725], [2.742, 9.106, 2.482], [1.946, 2.366, 9.592], [1.216, 7.369, 8.791], [2.662, 7.595, 5.819], [6.306, 7.558, 7.698], [2.005, 3.356, 3.8], [9.708, 5.074, 5.839]], "Si": [[9.037, 2.55, 8.468], [5.135, 2.872, 2.266], [0.695, 2.455, 3.659], [1.853, 7.788, 1.986], [5.606, 0.594, 8.821], [8.04, 0.549, 3.952], [7.086, 7.915, 0.747], [1.695, 6.72, 4.868], [3.025, 4.767, 6.728]]}}, "structure_relaxed_by_dft": {"cubic_cell_side_angstrom": 10.681, "positions_angstrom": {"Al": [[9.14, 2.103, 1.723], [0.501, 10.532, 2.174], [3.396, 2.872, 4.652], [9.214, 6.226, 4.516], [4.437, 8.551, 2.027], [9.14, 3.364, 5.891], [6.431, 0.129, 1.617], [5.355, 8.082, 9.084], [7.989, 8.032, 7.485], [7.498, 0.558, 6.948], [7.296, 3.094, 0.117], [9.862, 7.439, 2.168]], "Hf": [[10.028, 7.568, 9.732], [9.787, 9.023, 5.461], [0.073, 5.456, 7.589], [8.653, 10.464, 10.151], [3.447, 0.386, 2.498], [4.714, 7.621, 6.332], [6.906, 8.012, 4.035], [1.081, 0.638, 9.936], [2.178, 8.863, 7.604], [10.663, 4.744, 1.047], [6.073, 4.883, 4.942], [5.008, 10.62, 5.366], [2.684, 6.17, 9.93], [3.5, 3.149, 10.373]], "O": [[10.332, 2.628, 4.844], [5.954, 3.642, 1.143], [8.912, 7.964, 3.531], [6.111, 7.236, 10.365], [2.141, 5.02, 8.087], [9.475, 6.988, 7.844], [0.397, 8.77, 2.381], [8.276, 7.508, 5.726], [6.154, 8.97, 5.633], [10.06, 3.614, 7.779], [3.361, 3.23, 6.331], [1.939, 4.625, 0.438], [7.744, 3.225, 9.133], [8.454, 9.716, 6.873], [8.658, 1.888, 6.991], [7.025, 0.765, 5.213], [8.646, 7.339, 0.837], [7.284, 0.526, 8.816], [1.864, 0.3, 1.05], [2.276, 10.344, 8.827], [3.223, 7.39, 0.972], [8.228, 1.948, 3.184], [7.393, 3.779, 5.719], [8.308, 8.617, 9.227], [5.173, 9.787, 9.202], [4.788, 10.121, 1.211], [0.627, 9.441, 6.586], [3.695, 1.186, 4.418], [7.512, 1.356, 0.666], [4.71, 9.561, 3.635], [10.516, 9.54, 10.066], [4.144, 4.903, 9.763], [7.27, 10.085, 3.076], [3.644, 2.47, 1.654], [3.771, 7.51, 8.492], [0.151, 7.199, 5.036], [1.212, 0.888, 3.409], [7.495, 5.848, 3.963], [9.811, 1.421, 9.354], [8.86, 3.62, 0.816], [2.036, 6.732, 3.278], [9.468, 10.598, 4.335], [5.624, 0.836, 7.181], [9.838, 0.512, 1.244], [4.466, 5.479, 6.482], [5.579, 1.361, 2.622], [3.863, 9.531, 6.585], [10.31, 5.461, 9.792], [1.797, 5.278, 5.688], [5.302, 6.826, 4.578], [7.283, 9.521, 0.649], [10.028, 5.751, 2.754], [6.12, 7.76, 2.1], [0.059, 2.911, 2.19], [0.682, 6.986, 0.916], [4.931, 1.807, 9.662], [4.877, 3.649, 3.735], [2.732, 9.098, 2.5], [1.93, 2.365, 9.595], [1.201, 7.341, 8.739], [2.656, 7.586, 5.806], [6.289, 7.527, 7.686], [2.02, 3.364, 3.8], [9.699, 5.081, 5.814]], "Si": [[9.026, 2.551, 8.452], [5.132, 2.864, 2.272], [0.707, 2.463, 3.663], [1.85, 7.779, 1.985], [5.582, 0.592, 8.816], [8.033, 0.563, 3.947], [7.08, 7.895, 0.741], [1.686, 6.708, 4.862], [3.018, 4.743, 6.732]]}}, "run_times": ["melt and quench on the learned potential PET-MAD-S 1.6 (with VASP's single points, to correct its pressure), 6 runs (99 to 102 atoms): 3,502 to 6,251 s each on 4 vCPUs (AMD EPYC, Intel Xeon).", "r²SCAN+rVV10 relaxation in VASP, 6 runs (99 to 102 atoms): 210 to 497 s each on 16 vCPUs (AMD EPYC, Intel Xeon).", "r²SCAN response to a field in VASP, 4 runs (99 to 102 atoms): 701 to 1,270 s each on 16 vCPUs (AMD EPYC, Intel Xeon).", "r²SCAN+rVV10 force constants in VASP, 4 runs (99 to 102 atoms): 442 to 720 s each on 16 vCPUs (AMD EPYC, Intel Xeon).", "r²SCAN+rVV10 elastic constants in VASP, 6 runs (99 to 102 atoms): 431 to 1,084 s each on 16 vCPUs (AMD EPYC, Intel Xeon).", "HSE06 levels in VASP, 4 runs (99 to 102 atoms): 83 to 154 s each on 16 vCPUs (AMD EPYC, Intel Xeon).", "r²SCAN optical spectrum in VASP, 4 runs (99 to 102 atoms): 572 to 637 s each on 16 vCPUs (AMD EPYC).", "r²SCAN response to a field in VASP (again, by damped steps, as the Born charges had missed their sum rule) (99 atoms): 1,523 s on 16 vCPUs (AMD EPYC)."]}